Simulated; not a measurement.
{"formula": "Pb2HgNpO8", "space_group": "Cmmm", "property": "refractive index and optical absorption", "method": {"name": "r²SCAN by independent particles, moved to HSE06's gap, without excitons, local fields, phonons or spin–orbit coupling", "program": "dft", "known_error": "We have no test on magnets, and in our tests on 54 other crystals with direct gaps over 1.2 eV, it missed the refractive index measured below the gap by 3% on average."}, "notes": ["Spin–orbit coupling, which is left out, splits a partly filled f shell, and may change the gap and this spectrum markedly.", "The onsets share the error of HSE06's gap. We have no test on such magnets, and in our tests on four magnetic dioxides of actinides HSE06 missed the measured gap by 0.3 eV on average.", "The remaining notes are on the crystal's structure and ground state.", "A partly filled 5f shell has several states in r²SCAN, and a calculation can end in one that is up to 0.1 eV per atom above the lowest, with another gap and another ranking of the magnetic orders.", "The ground state's moments on neptunium are the spins alone, without the orbital moments that spin–orbit coupling brings. The real moments on neptunium, and their order, may be quite different, or they may vanish.", "r²SCAN puts the filled 5f levels of neptunium too high and the empty ones too low, so the real gap may be much wider than r²SCAN's, as it was by 1.5 to 2 eV in our tests of three dioxides.", "With spin–orbit coupling a gap in r²SCAN is usually too narrow, so it needn't be nearer the real one than the gap without.", "r²SCAN can choose the wrong magnetic order, or give one to a crystal that really has none."], "caution": "Some of these results are doubtful; see the notes after them.", "structure": {"cell": {"a": 7.173, "b": 7.235, "c": 6.738}, "sites": [["Pb", "4k", 0, 0, 0.2489], ["Hg", "2b", 0.5, 0, 0], ["Np", "2c", 0.5, 0, 0.5], ["O", "4g", 0.1901, 0, 0], ["O", "4h", 0.1944, 0, 0.5], ["O", "8n", 0, 0.3043, 0.2882]], "relaxed_in": "r²SCAN", "starting_structure": "a calculated one from the Alexandria database"}, "values": {"refractive_index_at_long_wavelengths": 2.4, "electronic_permittivity": 5.76, "refractive_index_at_589_nm": 2.7, "refractive_index_at_589_nm_by_polarisation": {"along a": 2.96, "along b": 2.45, "along c": 2.67}, "birefringence_at_long_wavelengths": 0.201, "birefringence_at_589_nm": 0.512, "abbe_number": null, "onset_of_direct_absorption_at_1_per_μm_eV": 2.24, "onset_above_band_gap_eV": 0.61, "onset_of_direct_absorption_at_10_per_μm_eV": 2.42, "direct_absorption_at_589_nm_per_μm": 0.089, "efficiency_of_an_ideal_solar_cell_0.5_μm_thick_by_direct_absorption_percent": 12.9}, "ground_state": {"method": "r²SCAN", "program": "dft", "energy_above_hull_meV_per_atom": 73, "magnetic_order": "antiferromagnetic", "kind_of_order_is_decided_in_this_method": false}, "notes_on_the_results": {"notes": ["Every transition is moved up by 0.99 eV, which makes the least direct gap 1.94 eV, as in HSE06. The band gap in HSE06 is 1.63 eV, and without phonons nothing is absorbed between the two.", "The transition across r²SCAN's least direct gap is forbidden or nearly so: its Kane energy 2|p|²/m is under 0.01 eV. The first transition at that point whose mean Kane energy is 1 eV or more lies 2.74 eV higher.", "Some polarisation reaches 1 per μm at 2.17 eV, and at 2.40 eV all of them do, a spread of 0.23 eV. By axis, it is first reached at 2.18 eV along a, 2.27 eV along b and 2.40 eV along c.", "Up to 9 eV, the mean ε₂, smoothed by 0.1 eV, has peaks of 2.4 at 2.5 eV, 5.2 at 4.8 eV and 6.3 at 6.4 eV.", "Light of 589 nm lies above the direct gap, so the index there is the real part of a complex one, which we haven't tested and which can change fast with the wavelength. The mean index rises by 0.0487 from 656 to 486 nm, for an Abbe number of 35.0, which doesn't count, since the crystal absorbs at or near those wavelengths.", "Sunlight (AM1.5G) offers 24.6 mA/cm² above the band gap of 1.63 eV, of which a film 500 nm thick on a mirror, with no reflection at its front, absorbs 10.7 by direct transitions. With only the radiative loss of a perfect absorber with that gap, a film's efficiency would be 12.9%. With so indirect a gap a real film also absorbs with a phonon's help, as silicon does, and could be far more efficient. That is as uncertain as the absorption near the edge.", "The shift exceeds the gap that it corrects, so the strength of the absorption near the edge is uncertain. Where that absorption is strong, the index is uncertain too, even at long wavelengths. In a magnet one shift for all transitions is crude, and those within an ion's own shell, which colour many such crystals, are missing. With Pb and Np, spin–orbit coupling could lower the edge by anything from almost nothing to about 1.2 eV, and no value from this spectrum is corrected for that. If p, d or f levels of Pb, Hg and Np form a band edge, spin–orbit coupling mixes them, which can brighten a weak or forbidden transition, though not one that parity forbids, and can shrink the spread between polarisations. r²SCAN misplaces the f levels of Np, so the transitions from or to them are unreliable.", "The order of its spins splits polarisations that the given structure makes alike, so the spread of the onsets is unsure, and the birefringence may owe something to that order.", "The remaining notes are on the crystal's structure and ground state.", "The magnetic order is undecided, since the lowest states are too close to rank with confidence.", "The gap depends on the order: in r²SCAN and on the same k-points, another state, with a net moment of 1.0 μB per formula unit, has a gap that is 0.06 eV narrower."]}, "run_times": {"this_property": ["HSE06 single point with band energies, 2 runs (24 atoms, 24 k-points, bands at 6 k-points, spin-polarised): 9.5 to 12 min each on 16 vCPUs (Intel Xeon).", "PBEsol+U single point, 2 runs (24 atoms, 8 k-points, spin-polarised): 61 to 68 s each on 4 vCPUs (Intel Xeon).", "PBEsol+U search for the lowest filling of the orbitals (24 atoms, 8 k-points, spin-polarised, light settings): 34 s on 4 vCPUs (Intel Xeon).", "r²SCAN single point with independent-particle optics, 2 runs (24 atoms, 108 k-points, spin-polarised): 1.8 min (1 k-point for the optics, 56 empty bands) and 23 min (98 empty bands, k·p interpolation between the k-points) on 16 vCPUs (Intel Xeon).", "Together these used 12 vCPU-hours."]}}